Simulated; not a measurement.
{"formula": "ZnAlSbTe", "space_group": "R3m", "property": "point defect", "of": {"defect": "Sb on Te's site"}, "method": {"name": "DD-RSH-CAM supercell at one k-point, with the atoms held where r²SCAN+rVV10 left them after a search in PBEsol, and corrected for its size", "program": "VASP 6.6.1, with our DFT code for the band gap and the permittivities, and pydefect 0.10.1 for the correction", "known_error": "This sort of defect wasn't checked systematically, but donors' levels deeper than 0.1 eV were 0.4 eV from measured ones on average, and anion vacancies' 0.2 eV."}, "notes": ["Charges from +1 to −1 were calculated, in a supercell of 48 atoms whose images lie 11.5 Å apart. There, at one mean-value k-point, away from Γ, VASP relaxed eight defect structures with PBEsol, and then, with r²SCAN+rVV10, the best at each charge that the defect held. A relaxation stops, often at its first step in the second functional, once it is predicted to gain under 4 meV more in the first or 8 meV in the second, and that gain is counted. One that runs out of steps may have up to 50 meV left. The size correction (after Kumagai and Oba) uses a static permittivity of 11.0 to 11.2 by axis.", "Only the nearest neighbours are listed, so longer bonds may be left out.", "The remaining notes are on the crystal's structure and ground state.", "The gap in r²SCAN+rVV10 is typically 20 to 30% too narrow, by our tests.", "With spin–orbit coupling a gap in r²SCAN+rVV10 is usually too narrow, so it needn't be nearer the real one than the gap without."], "caution": "Some of these results are doubtful; see the notes after them.", "values": {"host_band_gap_eV": 2.28, "stable_charges": [0, -1], "transition_levels": [{"charges": "0/-1", "above_valence_band_eV": null, "below_conduction_band_eV": null}]}, "structure": {"cell": {"a": 4.33, "c": 21.197}, "sites": [["Zn", "3a", 0, 0, 0], ["Al", "3a", 0, 0, 0.4969], ["Sb", "3a", 0, 0, 0.1229], ["Te", "3a", 0, 0, 0.6225]], "relaxed_in": "r²SCAN+rVV10", "starting_structure": "a calculated one from the Alexandria database"}, "ground_state": {"method": "r²SCAN+rVV10", "program": "our DFT code", "energy_above_hull_meV_per_atom": 9, "magnetic_order": "none"}, "notes_on_the_results": {"notes": ["VASP then ran DD-RSH-CAM on two of the defect's structures and on the perfect cell, with the atoms held. Those are the states that were stable in r²SCAN or might become so, and the hybrid hasn't tested any other charge. The valence-band top is the perfect cell's highest level, moved by r²SCAN's step from its k-point to the true top, and the gap of 2.3 eV is DD-RSH-CAM's by our DFT code. These values leave out spin–orbit coupling, which narrows the ground state's gap by 0.22 eV. DD-RSH-CAM's share of exact exchange falls from 100% at short range to 11% at long range, which is the inverse of the crystal's electronic permittivity, and is half way between at 0.4 Å.", "A carrier is widely spread in the hybrid. In so small a cell its exchange with itself and the size correction then make its level too deep, so that isn't settled. In our tests such acceptors came out 0.15 to 0.35 eV deeper than measured.", "As the Fermi level rises through the gap, the defect's charge goes from 0 to −1. (0/−1) isn't settled, and came out 0.31 eV above the valence-band top and 1.97 eV below the conduction-band bottom. No positive state was found to be stable in the gap.", "Counting from the valence-band top, the study from r²SCAN+rVV10's energies, in HSE06's gap of 2.1 eV, has (0/−1) shallow, about 0.054 eV from the valence-band top by a hydrogen-like model.", "At a charge of −1, it has 3 Zn at 2.57 Å and 1 Al at 2.61 Å, where Te had 1 Al at 2.66 Å and 3 Zn at 2.67 Å. At a charge of 0, with one unpaired electron, it has 3 Zn at 2.57 Å and 1 Al at 2.64 Å, where Te had 1 Al at 2.66 Å and 3 Zn at 2.67 Å.", "At a charge of 0 a carrier has a wide orbital, which in so small a cell gains up to 0.18 eV too much by exchange with itself, so it may be bound that much less."]}, "run_times": {"this_property": ["Our DFT code, r²SCAN DFPT permittivity and Born charges with their ground state (4 atoms, 196 k-points, further k-points of its own for the field's response): 53 s on 4 vCPUs (AMD EPYC 9R45).", "Our DFT code, RPA@r²SCAN dielectric matrix at one q-point with its ground state (4 atoms, 4 k-points, 1,030 empty bands, 150 eV screening cutoff): 4 s on 16 vCPUs (AMD EPYC).", "Our DFT code, DD-RSH-CAM single point (4 atoms, 108 k-points): 11 s on 16 vCPUs (AMD EPYC).", "Our DFT code, r²SCAN single point, 2 runs (4 atoms): 4 s (108 k-points) and 7 s (392 k-points) on 4 vCPUs (Intel Xeon 6975P-C).", "Our DFT code, r²SCAN single point with band energies, 3 runs (4 atoms): from 6 s (196 k-points, bands at 4 k-points) to 7 s (108 k-points, bands at 9 k-points) on 4 vCPUs, summing to 20 s.", "Our DFT code, HSE06 single point (4 atoms, 108 k-points): 27 s on 16 vCPUs (AMD EPYC).", "Our DFT code, r²SCAN DFPT Γ-point phonons, permittivity and Born charges with their ground state (4 atoms, 196 k-points, further k-points of its own for the field's response): 30 s on 16 vCPUs (AMD EPYC).", "pydefect, finite-size charge corrections, 8 runs: 2 to 3 s each on 4 vCPUs (AMD EPYC), summing to 17 s.", "Its runs, timed or not, include those on the perfect crystal, and the semilocal search for the defect's structures."]}}